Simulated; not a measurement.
{"formula": "UCrP", "space_group": "P2_1/m", "property": "Bader charges", "method": {"name": "r²SCAN, with Bader's analysis of the density", "program": "our DFT code", "known_error": "In our tests on over 100 crystals, our DFT code's and VASP's mean charges of an element differed by 0.01 e in the median, and by about 0.3 e at most, in perchlorates, where our DFT code's match a calculation with all the electrons."}, "notes": ["A Bader charge is not an oxidation state: in a salt it's usually smaller, and in an alloy it also counts how the atoms share the space.", "Our own script averages the atoms' charges, and gives any maximum of the density on a bond between two like atoms of a non-metal or metalloid to those atoms.", "Electrons between the atoms, as in an electride, count as an atom's unless the density has a maximum there.", "The values leave out spin–orbit coupling.", "The remaining notes are on the crystal's structure and ground state.", "r²SCAN puts the magnetic metals Cr, Fe and Co too low in energy beside many of their compounds, so one that has been made can seem unstable, most of all where that element is among its competing phases.", "DFT can miss strong correlation in the 5f bands of uranium, so the real states at the Fermi level may be quite different.", "r²SCAN can give a metal moments that are too large, or that the real one lacks, and can choose the wrong order.", "r²SCAN's large moments on Cr made several metals' volumes over 5% too large in our tests."], "structure": {"cell": {"a": 3.773, "b": 3.691, "c": 7.026, "beta": 97.68}, "sites": [["U", "2e", 0.1533, 0.25, 0.1053], ["Cr", "2e", 0.7535, 0.25, 0.5009], ["P", "2e", 0.3128, 0.25, 0.7237]], "relaxed_in": "r²SCAN", "starting_structure": "a calculated one from the Alexandria database"}, "values": {"mean_charges_e": {"U": 0.86, "Cr": 0.63, "P": -1.49}, "mean_basin_volumes_Å3": {"U": 19.1, "Cr": 11.4, "P": 18.0}}, "ground_state": {"method": "r²SCAN", "program": "our DFT code", "energy_above_hull_meV_per_atom": 195, "magnetic_order": "antiferromagnetic"}, "notes_on_the_results": {"notes": ["The remaining notes are on the crystal's structure and ground state.", "The crystal's relaxation began in space group P-1 with 6 atoms in the primitive cell, and ended within 0.03 Å of the higher symmetry of space group P2_1/m."]}, "run_times": {"this_property": ["Our DFT code, r²SCAN single point with Bader charges (12 atoms, 462 k-points, spin-polarised): 3.9 min on 16 vCPUs (Intel Xeon)."]}}